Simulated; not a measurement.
{"formula": "HfIr3Zn2", "space_group": "Cmmm", "property": "orbital make-up of the electronic states", "method": {"name": "r²SCAN, with Löwdin's projections of the states", "program": "our DFT code", "known_error": "In our tests on 61 crystals, our DFT code and VASP agreed within 0.05 eV on a centre and 1 point on a share nine times in ten, but another choice of orbitals often changes a share by 10 to 60% of itself, and typically moves a centre by 0.1 eV, or by 0.3 for an early metal's d and 0.7 for a metal's p."}, "notes": ["Our DFT code projects the states on free atoms' orbitals, made orthogonal by Löwdin's method, and our own script averages over energy, so counts and shares are approximate.", "A shell's centre is the mean energy of the middle 80% of its filled states, over all its element's atoms, and its marks are the means around their 10% and 90% points. Its count includes its share of the bonds, so a formally empty shell has one too.", "In our tests against measurement (in arXiv:1505.05245 and arXiv:2007.11150), r²SCAN put the d states of Zn and Cd 1.6 to 3.2 eV too high.", "Energies are from the Fermi level, and states are counted down to −12 eV, or −17 for Hf 5d and Zn 3d. A shell may have gaps between its marks, so its centre is a mean and needn't be a level. Weight in a distant band can pull a mark far out, and the centre too.", "Densities of states are of both spins, and are converged to about 5%, except beside narrow peaks and in dips. Those at the Fermi level are averaged over about 0.1 eV, so beside a steep edge they take in its tail.", "The rest of the states lies in shells that aren't named, such as most elements' outer s, or in no orbital, as between the atoms. Most metals' empty p shells aren't projected on, so their neighbours' counts and shares take in part of that weight.", "These states are calculated without spin–orbit coupling, which would split Hf 5d and Ir 5d."], "structure": {"cell": {"a": 4.396, "b": 13.164, "c": 6.12}, "sites": [["Hf", "4i", 0, 0.1607, 0], ["Ir", "4k", 0, 0, 0.2665], ["Ir", "8n", 0, 0.3346, 0.2606], ["Zn", "2b", 0.5, 0, 0], ["Zn", "2c", 0.5, 0, 0.5], ["Zn", "4j", 0, 0.1697, 0.5]], "relaxed_in": "r²SCAN", "starting_structure": "a calculated one from the Alexandria database"}, "values": {"filled_shells": {"Hf 5d": {"electrons_per_atom": 3.1, "centre_eV": -3.41, "lower_mark_eV": -6.1, "upper_mark_eV": -1.1}, "Ir 5d": {"electrons_per_atom": 8.2, "centre_eV": -2.77, "lower_mark_eV": -5.4, "upper_mark_eV": -1.0}, "Zn 3d": {"electrons_per_atom": 10.0, "centre_eV": -7.05, "lower_mark_eV": -7.4, "upper_mark_eV": -5.9}}, "states_at_the_fermi_level_per_eV_per_atom": 0.19, "mean_states_per_eV_per_atom_in_ranges_from_the_fermi_level": {"−1.5 to 0 eV": 0.76, "−0.3 to 0 eV": 0.24, "0 to 0.3 eV": 0.17, "0 to 1.5 eV": 0.3}, "shares_at_the_fermi_level_percent": {"Ir 5d": 64, "Hf 5d": 11, "Zn 3d": 2, "the rest": 23}, "states_at_the_fermi_level_per_eV_per_atom_of_its_element": {"Hf 5d": 0.12, "Ir 5d": 0.24, "Zn 3d": 0.011}}, "ground_state": {"method": "r²SCAN", "program": "our DFT code", "energy_above_hull_meV_per_atom": 23, "magnetic_order": "none"}, "notes_on_the_results": {"notes": ["Within 1.5 eV of the Fermi level the density of states, per eV and atom and averaged over about 0.1 eV, is highest (1.41) at the lower end of that range. Within 1.5 eV of the Fermi level it is lowest (0.15) at +0.60 eV."]}, "run_times": {"this_property": ["Our DFT code, r²SCAN single point with density of states (12 atoms, 486 k-points, 2,816-point k-mesh for the density of states): 69 s on 16 vCPUs (Intel Xeon)."]}}